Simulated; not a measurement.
{"formula": "AuSc6Se3S2", "space_group": "C2/m", "property": "optical response and colour of a metal", "method": {"name": "r²SCAN", "program": "dft", "known_error": "In our tests on 21 metals, its reflectance near 633 nm missed the measured one by 4 percentage points in the median, but by 19 to 28 in copper, TiN and AuAl₂, and in an earlier test by 38 in VN."}, "notes": ["The spectrum is that of independent particles, without local fields or spin–orbit coupling. The free electrons' damping isn't calculated, but taken as 0.1 eV. The transitions between bands are smeared by 0.1 eV, and their lifetimes, which would smooth peaks and dips, are left out.", "A reflectance is a flat surface's at normal incidence, and the colour is that of its mirror reflection in daylight. They and ε are means over polarisations. The film is free-standing and has that mean ε, and the sunlight is AM1.5G. The sphere is far smaller than the wavelength, and a value for a range is a mean over photon energy.", "The lowest plasmon is taken as the first energy at which ε₁ rises through zero with an ε₂ under 2, or under 5 if that zero is sharp. The strongest peak of energy loss can lie far higher."], "values": {"unscreened_plasma_energy_of_free_electrons_eV": 2.39, "least_unscreened_plasma_energy_over_polarisations_eV": 2.1, "polarisation_of_plasmon_and_onset": "in the direction in which the crystal conducts best", "lowest_plasmon_eV": 3.09, "interband_onset_eV": null, "width_of_clear_window_above_plasmon_eV": 0.0, "reflectance_percent": {"450 nm": 36, "550 nm": 47, "633 nm": 55, "650 nm": 57}, "permittivity_at_633_nm": {"ε1": -4.9, "ε2": 9.4}, "interband_ε2": {"0.5 eV": 43, "0.75 eV": 41, "1 eV": 35, "1.25 eV": 29, "1.5 eV": 19, "2 eV": 9.0, "3 eV": 3.0, "5 eV": 8.1}, "plasmonic_quality_−ε1/ε2_at_633_nm": 0.52, "colour_CIELAB": {"L*": 75, "a*": 1, "b*": 13, "C*": 13}, "sunlight_absorbed_by_an_opaque_piece_percent": 46, "daylight_through_a_10_nm_film_percent": 48, "width_of_hyperbolic_range_eV": 0.0, "absorption_of_a_small_sphere_in_water_um2_per_um3": {"400 to 700 nm": 37, "700 to 1350 nm": 6.5}, "mean_interband_ε2_from_800_to_2500_nm": 33}, "structure": {"cell": {"a": 6.618, "b": 11.452, "c": 6.626, "beta": 109.33}, "sites": [["Au", "2a", 0, 0, 0], ["Sc", "4i", 0.261, 0, 0.7644], ["Sc", "8j", 0.2516, 0.33, 0.7629], ["Se", "2d", 0, 0.5, 0.5], ["Se", "4h", 0, 0.1664, 0.5], ["S", "4g", 0, 0.3338, 0]], "relaxed_in": "r²SCAN", "starting_structure": "a calculated one from the Alexandria database"}, "ground_state": {"method": "r²SCAN", "program": "dft", "energy_above_hull_meV_per_atom": 46, "magnetic_order": "none"}, "notes_on_the_results": {"notes": ["The free electrons' plasma energy is 2.39 eV (2.5 at 7° from a, 2.5 nearly perpendicular to the ab plane and 2.1 along b). The plasmon is given for light polarised in the direction in which the crystal conducts best. That polarisation's ε₁ first rises through zero at 0.41 eV, but with an ε₂ of 53 that is too damped to count as a plasmon. The lowest zero that is sharp, or has little loss, is the plasmon at 3.09 eV.", "Up to 8 eV, the mean ε₂ of the transitions between bands has a local peak of 8.5 at 4.9 eV. For light polarised in the direction in which the crystal conducts best, the ε₂ of the transitions between bands is already over 1 at 0.3 eV, the lowest energy that is looked at, so no onset is given. It is over 1 at the plasmon, so no clear window, in which it would stay under 1, opens there.", "Between 0.5 and 5 eV, a small sphere of it in water absorbs with its most prominent peak at 2.92 eV, where its cross-section for each volume is 55 μm² per μm³ and ε is −1.3 + 3.5i for the polarisation that absorbs most. The sphere's plasmon needs ε₁ near −3.5 and a small ε₂.", "From 7.49 eV to 8 eV, the highest that is looked at, ε₁ is negative for one polarisation and positive for another, and that is the widest of several such stretches. But to count as hyperbolic it has to be larger in size than ε₂ in both, and no such range is 0.05 eV wide. Within that stretch it comes nearest at 7.80 eV, where ε is −0.64 + 5.4i nearly perpendicular to the ab plane and 0.48 + 5.7i along b."]}, "run_times": {"this_property": ["r²SCAN single point with independent-particle optics (12 atoms, 256 k-points, 128-point k-mesh for the optics, 173 bands, k·p interpolation between the k-points): 67 s on 16 vCPUs (AMD EPYC)."]}}